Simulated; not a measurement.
{"formula": "Sr13Pt2", "space_group": "P-1", "property": "orbital make-up of the electronic states", "method": {"name": "r²SCAN, with Löwdin's projections of the states", "program": "our DFT code", "known_error": "In our tests on 61 crystals, our DFT code and VASP agreed within 0.05 eV on a centre and 1 point on a share nine times in ten, but another choice of orbitals often changes a share by 10 to 60% of itself, and typically moves a centre by 0.1 eV, or by 0.3 for an early metal's d and 0.7 for a metal's p."}, "notes": ["Our DFT code projects the states on free atoms' orbitals, made orthogonal by Löwdin's method, and our own script averages over energy, so counts and shares are approximate.", "The values leave out spin–orbit coupling."], "caution": "Some of these results are doubtful; see the notes after them.", "values": {"filled_shells": null, "shares_at_the_fermi_level_percent": null}, "structure": {"cell": {"a": 7.526, "b": 9.652, "c": 11.416, "alpha": 65.06, "beta": 83.45, "gamma": 82.91}, "sites": [["Sr", "1a", 0, 0, 0], ["Sr", "2i", 0.0817, 0.8512, 0.6951], ["Sr", "2i", 0.1419, 0.6997, 0.3805], ["Sr", "2i", 0.233, 0.5319, 0.0797], ["Sr", "2i", 0.3055, 0.3793, 0.7688], ["Sr", "2i", 0.3786, 0.2299, 0.4688], ["Sr", "2i", 0.4737, 0.0722, 0.1574], ["Pt", "2i", 0.192, 0.1152, 0.7325]], "relaxed_in": "r²SCAN", "starting_structure": "a calculated one from the Open Quantum Materials Database"}, "ground_state": {"method": "r²SCAN", "program": "our DFT code", "energy_above_hull_meV_per_atom": 2, "magnetic_order": "ferromagnetic", "kind_of_order_is_decided_in_this_method": false}, "notes_on_the_results": {"notes": ["A run for this analysis departs from the ground state's: a moment differs by 1.29 μB. So one of the two isn't converged, or they are in different states. For that reason its figures, which follow, don't count as the crystal's values. Filled states per atom, of the shells that this analysis covers, with their centre, and in brackets their mean energies around the 10% and the 90% mark: Pt 5d, 9.6 electrons at −3.14 eV (−3.20 to −3.02). Energies are from the Fermi level, and states are counted down to −12 eV. A shell may have gaps between its marks, and a little weight in a distant band can pull either one far out.", "A run for this analysis departs from the ground state's: a moment differs by 1.29 μB. So one of the two isn't converged, or they are in different states. For that reason its figures, which follow, don't count as the crystal's values. States at the Fermi level, per eV and per atom of each element: Sr 4d 0.575 and Pt 5d 0.025. So the states there are 76% Sr 4d, 1% Pt 5d and 24% in other orbitals. The d shell of Sr is wide enough to take in part of its neighbours' states, so its share can be too high. All the states, of both spins, per eV and atom: 0.657 at the Fermi level. Below it they average 0.762 over 0.3 eV and 0.680 over 1.5 eV, and above it 0.852 and 1.380. Within 1.5 eV of the Fermi level, and averaged over about 0.1 eV, that density is highest (1.92) at +0.95 eV. It is lowest (0.43) at the lower end of that range.", "The remaining notes are on the crystal's structure and ground state.", "The magnetic order is undecided, since a rougher run with opposed spins, which are slight within the atomic spheres, ended near or below parallel spins and wasn't followed up. DFT often gives a metal weak moments that the real one lacks, so this one's may not be real."]}, "run_times": {"this_property": ["Our DFT code, r²SCAN single point with density of states, 8 runs (15 atoms, 504-point k-mesh for the density of states, spin-polarised): from 8.7 min (80 k-points) to 26 min (252 k-points) on 16 vCPUs (AMD EPYC), summing to 2.1 h.", "Of these, the runs added for the analysis of the shells (methods run: r²SCAN) used 16 vCPU-hours.", "Of these, the runs added for the analysis of the Fermi level (methods run: r²SCAN) used 18 vCPU-hours.", "A calculation may also rest on runs that weren't added for it."]}}